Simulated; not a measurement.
{"molecule": "GaMe2(CH2Ph)", "what": "The cross section and rate for the ionisation of (benzyl)dimethylgallium by electrons, with its polarisability, in the gas", "formula": "C9H13Ga", "ligands": {"Me": "methyl", "CH2Ph": "benzyl"}, "about": "Each species is calculated as one molecule in vacuum, in its lowest form found. Molecules are chosen to fill series, and some have never been made.", "series": ["The ions of MMe2(CH2Ph), in the gas", "The ions of GaMe2X, in the gas"], "method": {"structure": "The lowest form found of the neutral, a singlet, from starts that the learned potential OrbMol-v2 proposed. It was relaxed in ωB97X-D3(BJ), in PySCF.", "cross_section": "The binary-encounter-Bethe (BEB) model of Kim and Rudd (Phys. Rev. A 50, 3954), a formula with no fitted constant, on the binding and kinetic energies of Hartree–Fock orbitals from PySCF 2.15.1. Those are in def2-TZVP. The level with the largest share (98%) of the orbital that ωB97X-D3(BJ)'s ion lacks is moved to ωB97M-V's vertical ionisation energy, as is any that lies above that, and the others keep Hartree–Fock's energies, which are often too deep. The rates depend strongly on those levels, so they're rougher than the peak. It's the total over all the ions that a collision gives, but leaves out excitation followed by autoionisation. Orbitals of like energies are listed together. Atoms beyond Ne have that basis uncontracted, and SBKJC core potentials, after Huo and Kim (Chem. Phys. Lett. 319, 576). Ionisation from those cores is left out.", "on_G₀W₀'s_levels": "The same sum, on ωB97X-D3(BJ)'s orbitals in that basis, with their binding energies from PySCF's G₀W₀ (density-fitted, by analytic continuation), and with no level moved. Each estimates a band of the photoelectron spectrum, without spin–orbit coupling, though beyond about 20 eV a real band often breaks up into satellites. Levels that DFT puts deeper than 40 eV only keep DFT's energies, and are marked so. A level's make-up is Löwdin's, in the free atoms' orbitals.", "dipole_and_polarisability": "ωB97M-V without its VV10 term, in PySCF, with all electrons in x2c-TZVPPall and diffuse functions. The polarisability is the electronic part alone, from the dipole in small static fields."}, "checks_against_measurements": ["On 13 measured peak cross sections of main-group molecules (etchants, CO2 and halides of Si, Ga, Ge and Sn), BEB on Hartree–Fock's levels is off by a mean of 1.54 Å² (20.6%), and it misses the limits that were set beforehand (20% in values, 50% in their differences, and 85% of those with the right sign). Its mean signed error is -9.8%, and its largest is 3.71 Å². Its differences between related molecules are 38% off, and 10 of the 11 that are clearly not zero have the right sign. On those 13, BEB on G₀W₀'s levels is off by 22.7%, and misses the limits too. On 7 more (alcohols, oxides of nitrogen and C2H2), which are too few to judge, the two are off by 12.5% and 20.6%, or 16.1% and 19.5% with a rough value for SiMe4.", "The rates, and the cross sections away from the peak, aren't checked.", "On 240 measured photoelectron bands up to 20 eV, of 50 small closed-shell molecules with no metal (matched in order), G₀W₀ is off by a mean of 0.24 eV (1.6%) and at most 1.0 eV, which passes the limit of 3% that was set beforehand. On 58 measured first bands of closed shells, many with heavy atoms, G₀W₀ is off by a mean of 0.15 eV (1.3%) and at most 0.5 eV, which passes the limit of 3% that was set beforehand. Radicals' aren't checked.", "On 16 measured polarisabilities (of hydrides, halides, three metallocenes and OsO4), ωB97M-V is off by a mean of 0.31 Å³ (3.6%), which passes the limit of 6% that was set beforehand, as do its trends. It had no case like this one, so this counts as unchecked."], "vertical_ionisation_energy_eV": {"ωB97M-V": 8.02, "PBE0-D3(BJ)": 7.84, "r²SCAN-D4": 7.74, "B2GP-PLYP-D3(BJ)": 8.04}, "Hartree–Fock_orbitals_[binding_eV,kinetic_eV,electrons]": [[8.2, 31.5, 2, "moved to the ionisation energy"], [9.1, 28.0, 2], [10.4, 34.5, 2], [10.9, 32.9, 2], [13.2, 36.4, 4], [13.5, 28.1, 2], [14.5, 27.1, 8], [14.7, 25.4, 2], [15.1, 29.4, 2], [15.5, 28.4, 2], [15.8, 32.2, 2], [17.1, 35.2, 4], [18.7, 27.1, 2], [21.5, 38.3, 2], [22.4, 38.2, 2], [24.7, 38.6, 6], [27.5, 42.1, 2], [28.2, 44.7, 2], [31.1, 347.2, 4], [31.2, 297.6, 6], [31.4, 187.0, 2], [122.3, 166.8, 6], [178.3, 88.6, 2], [305.4, 435.9, 18]], "BEB_cross_section_Å²": {"10 eV": 0.61, "12 eV": 1.7, "15 eV": 3.81, "20 eV": 9.0, "30 eV": 16.5, "50 eV": 22.7, "70 eV": 24.0, "100 eV": 23.3, "200 eV": 18.6, "500 eV": 11.0, "1000 eV": 6.77}, "its_peak": {"eV": 74, "Å²": 24.0}, "BEB_rate_coefficient_for_Maxwellian_electrons_m³_per_s": {"kT = 2 eV": {"value": 9e-16, "with_the_methods'_highest_and_lowest_ionisation_energies": [8.9e-16, 9.9e-16]}, "kT = 3 eV": {"value": 6e-15, "with_the_methods'_highest_and_lowest_ionisation_energies": [5.9e-15, 6.3e-15]}, "kT = 5 eV": {"value": 3.4e-14, "with_the_methods'_highest_and_lowest_ionisation_energies": [3.4e-14, 3.6e-14]}, "kT = 10 eV": {"value": 1.7e-13, "with_the_methods'_highest_and_lowest_ionisation_energies": [1.7e-13, 1.7e-13]}}, "on_G₀W₀'s_levels": {"G₀W₀_levels_[binding_eV,kinetic_eV,electrons,make-up]": [[8.1, 34.7, 2, "87% C 2p"], [9.1, 30.5, 2, "98% C 2p"], [9.8, 36.7, 2, "74% C 2p"], [10.3, 34.7, 2, "84% C 2p"], [12.0, 38.6, 4, "74% C 2p, 25% H 1s"], [12.4, 27.2, 2, "85% C 2p"], [13.3, 30.2, 2, "61% C 2p, 36% H 1s"], [13.7, 27.9, 6, "60% C 2p, 36% H 1s"], [13.8, 33.0, 2, "73% C 2p"], [13.9, 26.3, 2, "60% C 2p, 34% H 1s"], [14.2, 25.9, 2, "69% C 2p"], [14.3, 33.1, 2, "72% C 2p, 25% H 1s"], [15.4, 35.6, 4, "66% C 2p, 22% H 1s"], [16.9, 28.1, 2, "60% C 2p, 27% H 1s"], [18.8, 39.0, 2, "51% C 2p, 27% C 2s"], [19.6, 38.9, 2, "52% C 2p, 29% C 2s"], [21.6, 48.6, 6, "47% C 2s, 30% H 1s"], [23.4, 43.1, 2, "59% C 2s, 27% C 2p"], [24.2, 165.4, 2, "39% Ga 3d, 36% C 2s"], [25.2, 341.0, 6, "96% Ga 3d"], [25.3, 284.3, 4, "78% Ga 3d"], [26.3, 40.3, 2, "72% C 2s"], [104.6, 165.6, 6, "100% Ga 3p", "DFT's"], [155.4, 87.9, 2, "99% Ga 3s", "DFT's"], [279.4, 435.4, 18, "99% C 1s", "DFT's"]], "BEB_cross_section_Å²": {"10 eV": 0.566, "12 eV": 1.79, "15 eV": 4.72, "20 eV": 10.7, "30 eV": 19.2, "50 eV": 25.7, "70 eV": 27.0, "100 eV": 26.1, "200 eV": 20.6, "500 eV": 12.3, "1000 eV": 7.52}, "its_peak": {"eV": 72, "Å²": 27.0}, "BEB_rate_coefficient_for_Maxwellian_electrons_m³_per_s": {"kT = 2 eV": 9.9e-16, "kT = 3 eV": 6.9e-15, "kT = 5 eV": 4e-14, "kT = 10 eV": 2e-13}, "agreement": "Its first level, at 8.12 eV, is 1% above ωB97M-V's vertical ionisation energy. Its peak is 12% above that on Hartree–Fock's levels, and its rate at kT = 3 eV is 15% above theirs."}, "in_ωB97M-V": {"dipole_moment_D": 0.64, "mean_polarisability_Å³": 20.4}, "atoms_in_ωB97X-D3(BJ)_Å": "Ga 0.000 0.000 0.000; C 1.184 0.877 1.304; H 1.742 1.692 0.810; H 1.918 0.182 1.739; H 0.606 1.336 2.122; C -1.676 0.806 -0.645; H -2.496 0.071 -0.599; H -1.570 1.101 -1.703; H -1.974 1.697 -0.072; C 0.375 -2.930 1.693; C -0.293 -3.589 2.726; C -1.630 -3.963 2.575; C -2.290 -3.667 1.381; C -1.621 -3.007 0.350; C -0.271 -2.634 0.479; C 0.426 -1.848 -0.600; H 1.424 -2.643 1.822; H 0.237 -3.813 3.656; H -2.154 -4.481 3.383; H -3.338 -3.953 1.249; H -2.148 -2.781 -0.583; H 1.508 -2.046 -0.604; H 0.010 -2.073 -1.592", "run_times": ["ωB97X-D3(BJ) relaxations of a neutral species, with its vibrations, and its single points in four functionals and with spin–orbit coupling, and its ions at that structure, its Hartree–Fock orbitals and its dipole in small fields, in PySCF (23 atoms): 1,100 s on 16 vCPUs (AMD EPYC).", "ωB97X-D3(BJ) single points of a neutral and its cation, with the neutral's Hartree–Fock orbitals and G0W0 levels, in PySCF (23 atoms): 301 s on 16 vCPUs (Intel Xeon)."]}